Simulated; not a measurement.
{"material": "amorphous Si₇₅Ca₂₅ oxynitride with 18% N", "nominal_atomic_percent": {"Ca": 9.6, "N": 11.09, "O": 50.53, "Si": 28.79}, "how_its_cells_were_made": "The learned potential PET-MAD-S 1.6 cooled 6 melts of about 102 atoms (starting temperature 3900 to 4500 K) at 85 to 99 K/ps, with its pressure corrected to DFT's, to 45% of their starting temperature, and then to 300 K in a few ps. VASP, in r²SCAN+rVV10 without spin, then relaxed each glass's atoms and volume at 0 K. Springs kept the hot anions from pairing. So fast a quench leaves more disorder than a real glass has, and the composition may really crystallise or unmix.", "cell": "Number 3 of 6. One cell's values scatter about the glass's.", "atoms_in_the_cell": {"Ca": 10, "N": 12, "O": 52, "Si": 30}, "structure": {"method": "A learned potential's quench, last relaxed in r²SCAN+rVV10 by our DFT code.", "cubic_cell_side_angstrom": 10.995, "positions_angstrom": {"Ca": [[10.29, 6.74, 10.56], [6.27, 3.3, 10.16], [8.18, 0.59, 2.09], [2.37, 8.81, 0.61], [3.15, 5.52, 4.65], [3.46, 9.75, 7.25], [9.93, 6.38, 6.96], [3.65, 2.2, 5.32], [0.63, 0.59, 1.1], [0.09, 6.34, 3.12]], "N": [[3.53, 0.47, 3.53], [9.67, 2.05, 0.62], [3.87, 6.94, 0.11], [4.89, 9.72, 5.48], [6.28, 7.31, 1.58], [5.88, 7.48, 9.72], [3.38, 2.95, 9.2], [6.46, 7.58, 4.45], [1.36, 10.08, 5.1], [2.77, 1.89, 0.96], [5.33, 1.05, 9.7], [4.27, 4.02, 6.63]], "O": [[0.88, 9.93, 10.38], [10.71, 7.65, 5.21], [0.5, 1.68, 6.21], [7.69, 2.69, 3.2], [8.31, 6.87, 8.43], [4.62, 3.77, 0.55], [9.22, 4.46, 1.9], [9.88, 7.48, 1.84], [4.82, 9.5, 0.15], [0.11, 4.52, 6.43], [7.5, 9.38, 8.8], [2.33, 5.35, 7.8], [2.03, 7.82, 6.56], [9.28, 0.05, 9.71], [0.55, 3.52, 1.98], [2.82, 0.22, 9.37], [7.72, 0.85, 7.29], [6.28, 2.75, 5.45], [1.7, 9.95, 2.31], [1.11, 10.52, 7.69], [6.8, 3.37, 7.83], [8.78, 8.74, 0.01], [4.57, 2.85, 2.93], [7.61, 9.56, 5.85], [0.36, 1.4, 9.51], [9.91, 10.3, 1.77], [5.28, 0.84, 1.4], [6.62, 5.34, 6.06], [6.08, 0.69, 3.91], [8.76, 2.51, 9.12], [4.63, 5.24, 8.97], [10.46, 4.57, 10.66], [6.55, 4.37, 1.69], [3.54, 5.29, 2.23], [9.92, 10.56, 6.39], [5.32, 5.09, 3.79], [6.08, 7.92, 7.17], [7.89, 9.19, 2.65], [7.92, 5.32, 3.85], [10.47, 3.12, 4.3], [3.26, 7.6, 8.63], [5.32, 9.46, 2.87], [7.15, 10.72, 0.15], [9.09, 2.92, 6.51], [0.48, 7.07, 8.59], [0.99, 1.23, 3.37], [2.34, 4.61, 10.94], [8.36, 0.91, 4.81], [2.0, 7.38, 4.04], [3.89, 1.05, 7.22], [2.09, 3.55, 4.21], [1.44, 6.73, 1.19]], "Si": [[6.55, 5.9, 4.52], [0.85, 2.88, 3.45], [3.55, 4.31, 8.12], [4.93, 4.32, 2.2], [1.9, 10.83, 3.6], [10.62, 3.12, 5.93], [7.07, 1.83, 4.43], [6.49, 8.32, 2.85], [5.39, 7.87, 0.34], [9.77, 1.57, 10.02], [8.11, 2.38, 7.65], [9.19, 8.88, 1.65], [7.85, 4.24, 2.65], [1.2, 8.23, 5.15], [3.16, 3.2, 10.95], [8.38, 10.91, 6.12], [5.93, 3.95, 6.53], [10.25, 3.63, 0.91], [4.39, 6.75, 9.49], [5.51, 0.02, 10.99], [6.2, 8.71, 5.75], [4.91, 10.51, 4.02], [1.91, 6.91, 7.94], [1.21, 0.0, 9.25], [8.19, 9.96, 10.12], [0.46, 0.04, 6.28], [3.93, 1.34, 8.8], [7.04, 7.82, 8.52], [2.75, 5.88, 0.89], [3.95, 1.53, 2.1]]}}, "density": {"method": "The volume that VASP's r²SCAN+rVV10 gave after the learned potential's quench.", "known_error": "It was 4% from the measured density (root mean square) in 45 oxide glasses and dense films.", "g_per_cm3": 2.8}, "thermal_conductivity": {"method": "Calculated by the harmonic theory of Allen and Feldman, in r²SCAN+rVV10 without spin, by our plane-wave PAW DFT code. That relaxed the cell's atoms again at its volume, to 0.003 eV/Å, and found its force constants by perturbation theory, at 500 eV and Γ. They were interpolated to 4×4×4 wavevectors, with the long-ranged forces of the Born charges. A mode's diffusivity sums its couplings to the others by the heat flux, and we gave that sum's delta function a Gaussian's standard deviation of 1.4 meV, which is four spacings of the lower half of the modes. The modes have Bose–Einstein statistics, and the structure is frozen at every temperature. Anharmonicity, the long free paths of sound waves, any electrons' heat and a film's interfaces are left out.", "known_error": "It usually reads low, and it failed its check on films. For about 55 bulk oxide glasses at room temperature, it gave a median 0.8 of the measured value, and 0.65 to 1.1 for eight in ten. About a quarter of those were measured as diffusivities, which we multiplied by our own heat capacities. For 19 oxide and nitride films the median was 0.8 too, but that range was 0.5 to 1.6, and it predicted the changes between one laboratory's films no better than assuming none. In–Zn and In–Ga–Zn oxides read 0.45 to 0.75, and no oxide of Hf or Zr could be checked. Other temperatures are nearly unchecked, and the cold values can be much lower still, as Si₃N₄'s was at 100 K.", "at_300_k_w_per_m_k": 0.914, "along_x_y_and_z_at_300_k_w_per_m_k": [0.834, 0.935, 0.975], "by_temperature_w_per_m_k": {"100 K": 0.443, "150 K": 0.626, "200 K": 0.754, "250 K": 0.846, "300 K": 0.914, "400 K": 1.01, "500 K": 1.07, "600 K": 1.1}}, "dielectric_response": {"method": "Perturbation theory in r²SCAN+rVV10 by our DFT code, on a shifted 2×2×2 mesh, with the ions' part from the harmonic modes at Γ. One soft mode can dominate that part in a cell.", "known_error": "These weren't themselves checked against measurements. In 356 oxide cells both constants were a median 2% above those of a method in VASP, whose static constant erred by about 25% against measured oxides. That one was 1.6 to 1.8 times too high for five of nine films with much La or Zr, and only 0.4 to 0.6 of the four highest measured constants, those of Nb₂O₅, SrTa₂O₆, LaLuO₃ and a bismuth borate.", "electronic_dielectric_constant": 2.82, "static_dielectric_constant": 9.65, "mean_born_charges_e": {"Ca": 2.39, "N": -2.12, "O": -1.81, "Si": 3.18}}, "run_times": ["r²SCAN+rVV10 relaxation, perturbation theory with a field and Allen–Feldman sums in our DFT code (104 atoms): 491 s on 16 vCPUs (AMD EPYC)."]}